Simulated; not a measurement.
{"series": "Crystals in I4/mmm with 1+2 Ni and 1 X in the primitive cell: Hall coefficients", "what_changes": "the element X, and at times its site or the structure's type", "about": "These values are gathered from the members' own records, and the series may have further members that aren't given here. A pair of members is compared in the methods that have both. The methods disagree on it if two put it in opposite orders, each by more than any stated margin, and it's otherwise too close to tell if one is within that margin. Signs are counted likewise. A percentage is null where the mean size is within the margin. Agreement between methods doesn't show that they're right.", "quantities": [{"quantity": "the mean weak-field Hall coefficient at 295 K, for equal mean free paths, in 1e-10 m³/C", "methods_and_checks": ["Plane-wave PAW DFT, on perfect crystals at zero pressure, some of which may really be disordered, or stable only at another pressure or temperature. The main method is r²SCAN. Every method takes the main one's 0 K lattice. The transport is semiclassical, and the scattering isn't calculated: all states are assumed to have equal paths. The mean is a third of the Hall tensor's trace, and is negative for electrons. Our Hall coefficients missed their lab check, which was fixed beforehand for equal paths. In 15 nonmagnetic compounds at room temperature, two of them silicides and none an aluminide, the main method's differed from the measured ones by a median 59%, with one sign wrong, and 5 of 14 elements' signs were wrong too. For equal times the compounds' differed by 57%, with no sign wrong. With the phonons' own scattering they differed by 39%, with no sign wrong, in the 14 that gave a value. Most of the measurements are of films or were read off figures, and three doubtful ones were left out. Other studies of three of our worst misses, which we looked for only afterwards, differ from those used by up to tenfold and lie nearer to ours, so these figures may overstate our errors up to twofold."], "members": [{"member": "VNi3 (I4/mmm)", "note": "In HSE06 the program warned of a possible lower state, with a gap or unpaired spins, though true metals can get that warning too. None was searched for. For a field along at least one axis, the Hall coefficient's sign depends on the scattering.", "r²SCAN": 0.544, "PBEsol": 0.42, "LAK": 0.863, "HSE06": 1.21}, {"member": "NbNi3 (I4/mmm)", "r²SCAN": 0.919, "PBEsol": 0.911, "LAK": 0.968, "HSE06": 0.97, "r²SCAN with spin–orbit coupling": 0.92}, {"member": "TaNi3 (I4/mmm)", "r²SCAN": 1.08, "PBEsol": 0.951, "LAK": 1.22, "HSE06": 0.865, "r²SCAN with spin–orbit coupling": 1.01}], "agreement": {"margin": 0.05, "all methods": {"on_each_member's_sign": {"agree": 3, "disagree": 0}, "on_each_pair's_order": {"agree": 0, "disagree": 3}}, "PBEsol against r²SCAN": {"on_each_member's_sign": {"agree": 3, "disagree": 0}, "on_each_pair's_order": {"agree": 2, "disagree": 0, "too_close_to_tell": 1}, "mean_difference": -0.087, "mean_absolute_difference_as_percent_of_the_mean_size": 10.3, "mean_absolute_difference_in_changes_between_members_as_percent_of_their_mean_size": 22.6}, "LAK against r²SCAN": {"on_each_member's_sign": {"agree": 3, "disagree": 0}, "on_each_pair's_order": {"agree": 3, "disagree": 0}, "mean_difference": 0.169, "mean_absolute_difference_as_percent_of_the_mean_size": 20.0, "mean_absolute_difference_in_changes_between_members_as_percent_of_their_mean_size": 50.4}, "HSE06 against r²SCAN": {"on_each_member's_sign": {"agree": 3, "disagree": 0}, "on_each_pair's_order": {"agree": 0, "disagree": 3}, "mean_difference": 0.167, "mean_absolute_difference_as_percent_of_the_mean_size": 36.6, "mean_absolute_difference_in_changes_between_members_as_percent_of_their_mean_size": 164.4}, "r²SCAN with spin–orbit coupling against r²SCAN": {"on_each_member's_sign": {"agree": 2, "disagree": 0}, "on_each_pair's_order": {"agree": 1, "disagree": 0}, "mean_difference": -0.0345, "mean_absolute_difference_as_percent_of_the_mean_size": 3.6, "mean_absolute_difference_in_changes_between_members_as_percent_of_their_mean_size": 44.1}}}, {"quantity": "the mean weak-field Hall coefficient at 295 K, for equal relaxation times, in 1e-10 m³/C", "methods_and_checks": ["Plane-wave PAW DFT, on perfect crystals at zero pressure, some of which may really be disordered, or stable only at another pressure or temperature. The main method is r²SCAN. Every method takes the main one's 0 K lattice. The transport is semiclassical, and the scattering isn't calculated: all states are assumed to have equal times. The mean is a third of the Hall tensor's trace, and is negative for electrons. Our Hall coefficients missed their lab check, which was fixed beforehand for equal paths. In 15 nonmagnetic compounds at room temperature, two of them silicides and none an aluminide, the main method's differed from the measured ones by a median 59%, with one sign wrong, and 5 of 14 elements' signs were wrong too. For equal times the compounds' differed by 57%, with no sign wrong. With the phonons' own scattering they differed by 39%, with no sign wrong, in the 14 that gave a value. Most of the measurements are of films or were read off figures, and three doubtful ones were left out. Other studies of three of our worst misses, which we looked for only afterwards, differ from those used by up to tenfold and lie nearer to ours, so these figures may overstate our errors up to twofold."], "members": [{"member": "VNi3 (I4/mmm)", "note": "In HSE06 the program warned of a possible lower state, with a gap or unpaired spins, though true metals can get that warning too. None was searched for. For a field along at least one axis, the Hall coefficient's sign depends on the scattering.", "r²SCAN": 2.4, "PBEsol": 2.33, "LAK": 2.52, "HSE06": 1.95}, {"member": "NbNi3 (I4/mmm)", "r²SCAN": 1.77, "PBEsol": 1.75, "LAK": 1.93, "HSE06": 1.55, "r²SCAN with spin–orbit coupling": 1.77}, {"member": "TaNi3 (I4/mmm)", "r²SCAN": 2.11, "PBEsol": 1.99, "LAK": 2.32, "HSE06": 1.63, "r²SCAN with spin–orbit coupling": 2.04}], "agreement": {"margin": 0.05, "all methods": {"on_each_member's_sign": {"agree": 3, "disagree": 0}, "on_each_pair's_order": {"agree": 3, "disagree": 0}}, "PBEsol against r²SCAN": {"on_each_member's_sign": {"agree": 3, "disagree": 0}, "on_each_pair's_order": {"agree": 3, "disagree": 0}, "mean_difference": -0.07, "mean_absolute_difference_as_percent_of_the_mean_size": 3.3, "mean_absolute_difference_in_changes_between_members_as_percent_of_their_mean_size": 15.9}, "LAK against r²SCAN": {"on_each_member's_sign": {"agree": 3, "disagree": 0}, "on_each_pair's_order": {"agree": 3, "disagree": 0}, "mean_difference": 0.163, "mean_absolute_difference_as_percent_of_the_mean_size": 7.8, "mean_absolute_difference_in_changes_between_members_as_percent_of_their_mean_size": 14.3}, "HSE06 against r²SCAN": {"on_each_member's_sign": {"agree": 3, "disagree": 0}, "on_each_pair's_order": {"agree": 3, "disagree": 0}, "mean_difference": -0.383, "mean_absolute_difference_as_percent_of_the_mean_size": 18.3, "mean_absolute_difference_in_changes_between_members_as_percent_of_their_mean_size": 41.3}, "r²SCAN with spin–orbit coupling against r²SCAN": {"on_each_member's_sign": {"agree": 2, "disagree": 0}, "on_each_pair's_order": {"agree": 1, "disagree": 0}, "mean_difference": -0.035, "mean_absolute_difference_as_percent_of_the_mean_size": 1.8, "mean_absolute_difference_in_changes_between_members_as_percent_of_their_mean_size": 20.6}}}, {"quantity": "the mean weak-field Hall coefficient at 295 K, for the phonons' own scattering, in 1e-10 m³/C", "methods_and_checks": ["Plane-wave PAW DFT, on perfect crystals at zero pressure, some of which may really be disordered, or stable only at another pressure or temperature. The main method is r²SCAN. The linearised Boltzmann equation was solved at 295 K, at each functional's own 0 K lattice and without spin–orbit coupling, with harmonic phonons and their couplings from density-functional perturbation theory. It leaves out thermal expansion, anharmonicity, defects and all other scattering. The mean is a third of the Hall tensor's trace, and is negative for electrons. Our Hall coefficients missed their lab check, which was fixed beforehand for equal paths. In 15 nonmagnetic compounds at room temperature, two of them silicides and none an aluminide, the main method's differed from the measured ones by a median 59%, with one sign wrong, and 5 of 14 elements' signs were wrong too. For equal times the compounds' differed by 57%, with no sign wrong. With the phonons' own scattering they differed by 39%, with no sign wrong, in the 14 that gave a value. Most of the measurements are of films or were read off figures, and three doubtful ones were left out. Other studies of three of our worst misses, which we looked for only afterwards, differ from those used by up to tenfold and lie nearer to ours, so these figures may overstate our errors up to twofold."], "members": [{"member": "VNi3 (I4/mmm)", "note": "In HSE06 the program warned of a possible lower state, with a gap or unpaired spins, though true metals can get that warning too. None was searched for.", "r²SCAN": 2.2, "PBEsol": 2.08, "RPBE": 2.22}, {"member": "NbNi3 (I4/mmm)", "r²SCAN": 1.92, "PBEsol": 1.85, "RPBE": 1.93}, {"member": "TaNi3 (I4/mmm)", "r²SCAN": 1.77, "PBEsol": 1.7, "RPBE": 1.77}], "agreement": {"margin": 0.05, "all methods": {"on_each_member's_sign": {"agree": 3, "disagree": 0}, "on_each_pair's_order": {"agree": 3, "disagree": 0}}, "PBEsol against r²SCAN": {"on_each_member's_sign": {"agree": 3, "disagree": 0}, "on_each_pair's_order": {"agree": 3, "disagree": 0}, "mean_difference": -0.0867, "mean_absolute_difference_as_percent_of_the_mean_size": 4.4, "mean_absolute_difference_in_changes_between_members_as_percent_of_their_mean_size": 11.6}, "RPBE against r²SCAN": {"on_each_member's_sign": {"agree": 3, "disagree": 0}, "on_each_pair's_order": {"agree": 3, "disagree": 0}, "mean_difference": 0.01, "mean_absolute_difference_as_percent_of_the_mean_size": 0.5, "mean_absolute_difference_in_changes_between_members_as_percent_of_their_mean_size": 4.7}}}, {"quantity": "the transverse magnetoresistance at 295 K, in 10 T and for a path of 10 nm, in %", "methods_and_checks": ["Plane-wave PAW DFT, on perfect crystals at zero pressure, some of which may really be disordered, or stable only at another pressure or temperature. The main method is r²SCAN. Every method takes the main one's 0 K lattice. The transport is semiclassical, and the scattering isn't calculated: all states are assumed to have equal paths. It's a mean over three axes at right angles, and has no lab check."], "members": [{"member": "VNi3 (I4/mmm)", "note": "In HSE06 the program warned of a possible lower state, with a gap or unpaired spins, though true metals can get that warning too. None was searched for.", "r²SCAN": 0.21, "PBEsol": 0.24, "LAK": 0.19, "HSE06": 0.16}, {"member": "NbNi3 (I4/mmm)", "r²SCAN": 0.19, "PBEsol": 0.2, "LAK": 0.18, "HSE06": 0.22, "r²SCAN with spin–orbit coupling": 0.19}, {"member": "TaNi3 (I4/mmm)", "r²SCAN": 0.17, "PBEsol": 0.18, "LAK": 0.13, "HSE06": 0.19, "r²SCAN with spin–orbit coupling": 0.17}], "agreement": {"margin": 0.01, "all methods": {"on_each_member's_sign": {"agree": 3, "disagree": 0}, "on_each_pair's_order": {"agree": 1, "disagree": 2}}, "PBEsol against r²SCAN": {"on_each_member's_sign": {"agree": 3, "disagree": 0}, "on_each_pair's_order": {"agree": 3, "disagree": 0}, "mean_difference": 0.0167, "mean_absolute_difference_as_percent_of_the_mean_size": 8.8, "mean_absolute_difference_in_changes_between_members_as_percent_of_their_mean_size": 50.0}, "LAK against r²SCAN": {"on_each_member's_sign": {"agree": 3, "disagree": 0}, "on_each_pair's_order": {"agree": 2, "disagree": 0, "too_close_to_tell": 1}, "mean_difference": -0.0233, "mean_absolute_difference_as_percent_of_the_mean_size": 12.3, "mean_absolute_difference_in_changes_between_members_as_percent_of_their_mean_size": 75.0}, "HSE06 against r²SCAN": {"on_each_member's_sign": {"agree": 3, "disagree": 0}, "on_each_pair's_order": {"agree": 1, "disagree": 2}, "mean_difference": 0.0, "mean_absolute_difference_as_percent_of_the_mean_size": 17.5, "mean_absolute_difference_in_changes_between_members_as_percent_of_their_mean_size": 200.0}, "r²SCAN with spin–orbit coupling against r²SCAN": {"on_each_member's_sign": {"agree": 2, "disagree": 0}, "on_each_pair's_order": {"agree": 1, "disagree": 0}, "mean_difference": 0.0, "mean_absolute_difference_as_percent_of_the_mean_size": 0.0, "mean_absolute_difference_in_changes_between_members_as_percent_of_their_mean_size": 0.0}}}]}